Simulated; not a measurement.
{"formula": "VMnAs", "space_group": "P4/nmm", "property": "relaxed structure and formation energy", "method": {"name": "r²SCAN", "program": "dft", "known_error": "On magnetic metals in our tests, it missed measured formation enthalpies by 0.08 eV per atom and volumes by 2% on average. Its competing phases and elements may have used any of our builds. Put on one zero, their energies agreed within 0.13 meV per atom in nine of ten, but about one magnetic run in fifty ended in another state."}, "notes": ["A learned potential took the relaxation's first steps, and DFT finished it. No distortion of lower symmetry was looked for, except any that an order of spins or orbitals brings, so the crystal may be unstable against one.", "The hull is built from a list of measured and predicted phases of these elements, in the same method. Most of those were relaxed by a learned potential and then loosely by DFT, which in a few left the potential's cell as it was.", "In our tests the cohesive energies of 22 transition metals missed by 0.4 eV per atom on average, and a compound carries its elements' errors in proportion.", "The states at the Fermi level are averaged over about 0.1 eV.", "The formation energy is relative to bcc V, antiferromagnetic δ-Mn (lower in r²SCAN than its usual form) and black As (not its usual form).", "r²SCAN can give a metal moments that are too large, or that the real one lacks, and can choose the wrong order.", "r²SCAN's large moments on Mn made several metals' volumes over 5% too large in our tests."], "caution": "Some of these results are doubtful; see the notes after them.", "structure": {"origin_choice": 2, "cell": {"a": 3.723, "c": 6.461}, "sites": [["V", "2a", 0.75, 0.25, 0], ["Mn", "2c", 0.25, 0.25, 0.3411], ["As", "2c", 0.25, 0.25, 0.7308]], "relaxed_in": "r²SCAN", "before_relaxation": {"source": "a measured one from the Crystallography Open Database", "space_group": "P4/nmm", "origin_choice": 2, "cell": {"a": 3.722, "c": 6.483}, "sites": [["V", "2a", 0.75, 0.25, 0], ["Mn", "2c", 0.25, 0.25, 0.351], ["As", "2c", 0.25, 0.25, 0.727]]}}, "values": {"formation_energy_eV_per_atom": -0.496, "energy_above_hull_meV_per_atom": 0, "cohesive_energy_eV_per_atom": 4.09, "band_gap_eV": 0.0, "states_at_fermi_level_per_eV_per_atom": 0.39, "unenhanced_sommerfeld_coefficient_mJ_per_K2_per_mol_of_atoms": 0.93, "density_g_per_cm3": 6.7, "volume_Å3_per_atom": 14.93, "magnetic_order": "antiferromagnetic", "kind_of_order_is_decided_in_this_method": true, "net_moment_μB_per_formula_unit": 0.0, "dimensions_of_bonding": 3, "is_polar": false, "nearest_neighbours_Å": {"Mn–As": 2.52, "V–As": 2.55}, "neighbours": {"V": "4 As at 2.55 Å, 4 V at 2.63 Å and 4 Mn at 2.88 Å [VAs₄ tetrahedron, angles 94 to 118°]", "Mn": "5 As (1 at 2.52 and 4 at 2.67 Å) and 4 V at 2.88 Å", "As": "5 Mn (1 at 2.52 and 4 at 2.67 Å) and 4 V at 2.55 Å"}, "shortest_distances_of_other_pairs_Å": {"Mn–Mn": 3.34}, "lowest_mixture_of_other_formulas": [{"formula": "Mn3As2", "space_group": "Ibam", "share_of_atoms": 0.556, "formation_energy_eV_per_atom": -0.43, "structure_is_from": "our own calculations"}, {"formula": "V3As", "space_group": "Pm-3n", "share_of_atoms": 0.444, "formation_energy_eV_per_atom": -0.527, "structure_is_from": "the Materials Project"}], "energy_above_that_mixture_meV_per_atom": -23}, "measured": ["Measured at an unlisted temperature: a = 3.722 Å and c = 6.483 Å (Roy-Montreuil et al., Materials Research Bulletin, 1972; COD 1008988). The relaxed volume is 0.3% smaller. In the measured cell, the relaxed fractional coordinates put every atom within 0.07 Å of its measured place.", "Measured: volume 14.97 Å³/atom (diffraction)."], "notes_on_the_results": {"notes": ["Through its 4 As, V shares edges with 4 V and 4 Mn, and corners with 4 V (V–As–V 94°) and 12 Mn. Through its 5 As, Mn shares edges with 4 V and 8 Mn, and corners with 12 V and 4 Mn (Mn–As–Mn 160°).", "Learned potentials relaxed some other structures of this formula and put them higher, and DFT didn't calculate them, so one may still be lower. The nearest are in space groups Pnma and P-62m, and are estimated to lie about 55 and 55 meV per atom higher.", "The relaxed crystal is itself among the listed phases, one from the Materials Project, and the Materials Project or the COD lists a sample in its space group."]}, "run_times": {"relaxation_and_ground_state": ["r²SCAN single point, 8 runs (spin-polarised): from 6 s (6 atoms, 486 k-points, light settings) to 25 s (6 atoms, 968 k-points) on 4 vCPUs, summing to 99 s.", "r²SCAN single point, 5 runs (spin-polarised, light settings): from 9 s (12 atoms, 256 k-points) to 26 s (24 atoms, 128 k-points) on 16 vCPUs (AMD EPYC), summing to 64 s.", "r²SCAN relaxation, 2 runs (6 atoms, spin-polarised, 6 steps): 16 s (400 k-points) and 23 s (392 k-points) on 4 vCPUs (AMD EPYC).", "r²SCAN single point with band energies (6 atoms, 968 k-points, bands at 234 k-points, spin-polarised): 17 s on 16 vCPUs (AMD EPYC).", "Together these used 31 vCPU-minutes."]}}